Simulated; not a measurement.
{"material": "amorphous Ta₀.₆Ho₀.₄O₂.₁ on 4H-SiC", "family": "amorphous insulators on GaN and silicon carbide", "design": {"channel": "4H-SiC", "host": "Ta", "guest": "Ho", "share": 0.4, "nitrogen": 0}, "what": "one periodic stack of amorphous Ta₀.₆Ho₀.₄O₂.₁ and 4H-SiC(0001), with two interfaces", "formula": "Ho12Ta18C120H24O75Si120", "method": "Quenched from the melt with the learned potential PET-MAD, and partly relaxed in r²SCAN (our DFT code) with the channel's inner planes held. The barriers use this stack's line-up, HSE06 edges for the channel, and dielectric-dependent PBE0 edges for the vibrating glass. The channel is two mirrored halves, whose backs are capped with hydrogen and face each other across a gap.", "check_against_measurements": {"summary": "Barriers for holes were compared with 18 photoemission values from three groups, mostly of simple oxides on GaN. A change of insulator within one group's values was 0.63 eV off, against 1.03 eV for predicting no change, but among the metal oxides alone it was hardly better than predicting no change. Barriers for electrons failed the same check (1.6 eV off, no better than no change), and oxynitrides, the interface's own dipole and the other properties are unchecked.", "properties": {"barrier for holes": {"bar": "missed, with an error in a change of 0.63 eV, where 0.5 was allowed and predicting no change gives 1.03", "least_change_taken_as_resolved": "0.65 eV"}}, "failed": {"barrier for electrons": "an error in a change of 1.63 eV, against a bar of 0.50 and 1.60 for predicting no change"}}, "known_limit": "Against 12 measured cases on GaN and SiC, ten of this method's conduction edges were within about 0.8 eV, as often high as low. MgO's was about 3 eV too low, and that of an oxide of Al and Ti 1.5 eV too high. So a change in the barrier for electrons between insulators was no better than predicting none. Where our DFT code holds a lanthanide's 4f shell in the core, it uses pslibrary's PAW files with an added f projector. That projector was set by agreement with VASP, so a repeat in VASP isn't wholly independent.", "caveats": ["The learned potential treated Ho as Y. DFT has Ho with its 4f shell in the core, so the edges leave out any 4f levels.", "By our own rule, a cell is partly crystallised if its cations' strongest Bragg peak is over half a perfect crystal's. Glassy ones have 0.15 to 0.4 of it, and some lie between.", "The hybrid's gaps of these glasses can miss those of real films by about 2 eV either way. Silica's is 9.9 eV against a measured 8.9 (Afanas'ev and Stesmans, 2000), and MgO's barriers on GaN are 2.3 eV for holes and 0.1 for electrons, against a measured 1.2 and 2.8 (Supardan and colleagues, 2019)."], "quench_ps": 13.8, "partly_crystallised": false, "strongest_bragg_peak_of_the_cations": 0.283, "barriers_ev": {"electrons": 0.316, "holes": 2.402}, "r2scan_gap_at_one_k_point_ev": 2.478, "largest_force_left_ev_angstrom": 0.068, "structure_from_learned_potential": {"lattice_angstrom": [[9.228, 5.328, 0.0], [-9.228, 5.328, 0.0], [0.0, 0.0, 44.469]], "sites_fractional": [["Si", 0.999, 0.504, 0.615], ["Si", 0.1666, 0.8382, 0.6161], ["Si", 0.0014, 0.0061, 0.6151], ["Si", 0.1659, 0.3376, 0.616], ["Si", 0.3334, 0.6732, 0.618], ["Si", 0.3344, 0.1738, 0.6166], ["Si", 0.5004, 0.5038, 0.6174], ["Si", 0.6664, 0.8381, 0.6154], ["Si", 0.5027, 0.0058, 0.6187], ["Si", 0.667, 0.3383, 0.6174], ["Si", 0.8352, 0.6736, 0.6168], ["Si", 0.8341, 0.1712, 0.6152], ["C", 0.1664, 0.6711, 0.6024], ["C", 0.3352, 0.0052, 0.6036], ["C", 0.1675, 0.1719, 0.602], ["C", 0.3326, 0.5042, 0.6032], ["C", 0.5003, 0.8386, 0.6026], ["C", 0.5004, 0.3371, 0.6024], ["C", 0.6677, 0.6711, 0.6026], ["C", 0.8342, 0.0043, 0.6017], ["C", 0.6674, 0.1708, 0.6026], ["C", 0.833, 0.5057, 0.6025], ["C", 0.0006, 0.8386, 0.6019], ["C", 0.0003, 0.3371, 0.6016], ["Si", 0.1668, 0.6675, 0.5599], ["Si", 0.3341, 0.0011, 0.5603], ["Si", 0.1671, 0.1677, 0.5595], ["Si", 0.3332, 0.5007, 0.5603], ["Si", 0.4998, 0.8343, 0.5601], ["Si", 0.5, 0.3338, 0.56], ["Si", 0.6667, 0.6672, 0.56], ["Si", 0.8332, 0.0005, 0.5593], ["Si", 0.6663, 0.167, 0.5601], ["Si", 0.8329, 0.501, 0.5599], ["Si", 0.9998, 0.8339, 0.5596], ["Si", 0.0001, 0.3339, 0.5593], ["C", 0.1667, 0.5, 0.5456], ["C", 0.3333, 0.8333, 0.5456], ["C", 0.1667, 1.0, 0.5456], ["C", 0.3333, 0.3333, 0.5456], ["C", 0.5, 0.6667, 0.5456], ["C", 0.5, 0.1667, 0.5456], ["C", 0.6667, 0.5, 0.5456], ["C", 0.8333, 0.8333, 0.5456], ["C", 0.6667, 1.0, 0.5456], ["C", 0.8333, 0.3333, 0.5456], ["C", 0.0, 0.6667, 0.5456], ["C", 0.0, 0.1667, 0.5456], ["Si", 0.1667, 0.5, 0.503], ["Si", 0.3333, 0.8333, 0.503], ["Si", 0.1667, 1.0, 0.503], ["Si", 0.3333, 0.3333, 0.503], ["Si", 0.5, 0.6667, 0.503], ["Si", 0.5, 0.1667, 0.503], ["Si", 0.6667, 0.5, 0.503], ["Si", 0.8333, 0.8333, 0.503], ["Si", 0.6667, 1.0, 0.503], ["Si", 0.8333, 0.3333, 0.503], ["Si", 0.0, 0.6667, 0.503], ["Si", 0.0, 0.1667, 0.503], ["C", 0.1667, 0.6667, 0.4888], ["C", 0.3333, 0.0, 0.4888], ["C", 0.1667, 0.1667, 0.4888], ["C", 0.3333, 0.5, 0.4888], ["C", 0.5, 0.8333, 0.4888], ["C", 0.5, 0.3333, 0.4888], ["C", 0.6667, 0.6667, 0.4888], ["C", 0.8333, 0.0, 0.4888], ["C", 0.6667, 0.1667, 0.4888], ["C", 0.8333, 0.5, 0.4888], ["C", 0.0, 0.8333, 0.4888], ["C", 0.0, 0.3333, 0.4888], ["Si", 0.1667, 0.6667, 0.4464], ["Si", 0.3333, 0.0, 0.4464], ["Si", 0.1667, 0.1667, 0.4464], ["Si", 0.3333, 0.5, 0.4464], ["Si", 0.5, 0.8333, 0.4464], ["Si", 0.5, 0.3333, 0.4464], ["Si", 0.6667, 0.6667, 0.4464], ["Si", 0.8333, 0.0, 0.4464], ["Si", 0.6667, 0.1667, 0.4464], ["Si", 0.8333, 0.5, 0.4464], ["Si", 0.0, 0.8333, 0.4464], ["Si", 0.0, 0.3333, 0.4464], ["C", 1.0, 0.5, 0.4324], ["C", 0.1667, 0.8333, 0.4324], ["C", 0.0, 0.0, 0.4324], ["C", 0.1667, 0.3333, 0.4324], ["C", 0.3333, 0.6667, 0.4324], ["C", 0.3333, 0.1667, 0.4324], ["C", 0.5, 0.5, 0.4324], ["C", 0.6667, 0.8333, 0.4324], ["C", 0.5, 1.0, 0.4324], ["C", 0.6667, 0.3333, 0.4324], ["C", 0.8333, 0.6667, 0.4324], ["C", 0.8333, 0.1667, 0.4324], ["Si", 1.0, 0.5, 0.3898], ["Si", 0.1667, 0.8333, 0.3898], ["Si", 0.0, 0.0, 0.3898], ["Si", 0.1667, 0.3333, 0.3898], ["Si", 0.3333, 0.6667, 0.3898], ["Si", 0.3333, 0.1667, 0.3898], ["Si", 0.5, 0.5, 0.3898], ["Si", 0.6667, 0.8333, 0.3898], ["Si", 0.5, 1.0, 0.3898], ["Si", 0.6667, 0.3333, 0.3898], ["Si", 0.8333, 0.6667, 0.3898], ["Si", 0.8333, 0.1667, 0.3898], ["C", 0.1667, 0.6667, 0.3756], ["C", 0.3333, 0.0, 0.3756], ["C", 0.1667, 0.1667, 0.3756], ["C", 0.3333, 0.5, 0.3756], ["C", 0.5, 0.8333, 0.3756], ["C", 0.5, 0.3333, 0.3756], ["C", 0.6667, 0.6667, 0.3756], ["C", 0.8333, 0.0, 0.3756], ["C", 0.6667, 0.1667, 0.3756], ["C", 0.8333, 0.5, 0.3756], ["C", 0.0, 0.8333, 0.3756], ["C", 0.0, 0.3333, 0.3756], ["H", 0.1667, 0.6667, 0.3515], ["H", 0.3333, 0.0, 0.3515], ["H", 0.1667, 0.1667, 0.3515], ["H", 0.3333, 0.5, 0.3515], ["H", 0.5, 0.8333, 0.3515], ["H", 0.5, 0.3333, 0.3515], ["H", 0.6667, 0.6667, 0.3515], ["H", 0.8333, 0.0, 0.3515], ["H", 0.6667, 0.1667, 0.3515], ["H", 0.8333, 0.5, 0.3515], ["H", 0.0, 0.8333, 0.3515], ["H", 0.0, 0.3333, 0.3515], ["Si", 0.0062, 0.5054, 0.0002], ["Si", 0.1695, 0.8354, 0.0001], ["Si", 0.0032, 0.0001, 0.9998], ["Si", 0.1695, 0.3335, 0.9974], ["Si", 0.3387, 0.6708, 0.9995], ["Si", 0.3341, 0.165, 0.9991], ["Si", 0.5013, 0.5064, 0.0004], ["Si", 0.6715, 0.8383, 0.0017], ["Si", 0.5005, 0.0018, 0.0005], ["Si", 0.6674, 0.3385, 0.0003], ["Si", 0.8351, 0.667, 0.9999], ["Si", 0.8346, 0.1679, 0.9986], ["C", 0.1726, 0.6705, 0.0143], ["C", 0.3346, 0.0011, 0.0147], ["C", 0.1695, 0.1684, 0.0134], ["C", 0.3338, 0.5022, 0.0135], ["C", 0.5026, 0.8361, 0.0145], ["C", 0.4993, 0.3363, 0.0135], ["C", 0.6697, 0.6692, 0.0146], ["C", 0.8376, 0.0048, 0.0142], ["C", 0.6687, 0.1702, 0.013], ["C", 0.8363, 0.5016, 0.0141], ["C", 0.0014, 0.8322, 0.0142], ["C", 0.0019, 0.3343, 0.0125], ["Si", 0.168, 0.6676, 0.0566], ["Si", 0.3332, 0.0001, 0.0567], ["Si", 0.1674, 0.1672, 0.056], ["Si", 0.333, 0.5001, 0.0562], ["Si", 0.4998, 0.8335, 0.0567], ["Si", 0.4993, 0.3336, 0.0563], ["Si", 0.6673, 0.667, 0.0568], ["Si", 0.8344, 0.0014, 0.0565], ["Si", 0.6673, 0.1674, 0.0562], ["Si", 0.834, 0.5004, 0.0565], ["Si", 0.0002, 0.8329, 0.0565], ["Si", 0.0003, 0.3331, 0.0558], ["C", 0.1667, 0.5, 0.0707], ["C", 0.3333, 0.8333, 0.0707], ["C", 0.1667, 1.0, 0.0707], ["C", 0.3333, 0.3333, 0.0707], ["C", 0.5, 0.6667, 0.0707], ["C", 0.5, 0.1667, 0.0707], ["C", 0.6667, 0.5, 0.0707], ["C", 0.8333, 0.8333, 0.0707], ["C", 0.6667, 1.0, 0.0707], ["C", 0.8333, 0.3333, 0.0707], ["C", 0.0, 0.6667, 0.0707], ["C", 0.0, 0.1667, 0.0707], ["Si", 0.1667, 0.5, 0.1132], ["Si", 0.3333, 0.8333, 0.1132], ["Si", 0.1667, 1.0, 0.1132], ["Si", 0.3333, 0.3333, 0.1132], ["Si", 0.5, 0.6667, 0.1132], ["Si", 0.5, 0.1667, 0.1132], ["Si", 0.6667, 0.5, 0.1132], ["Si", 0.8333, 0.8333, 0.1132], ["Si", 0.6667, 1.0, 0.1132], ["Si", 0.8333, 0.3333, 0.1132], ["Si", 0.0, 0.6667, 0.1132], ["Si", 0.0, 0.1667, 0.1132], ["C", 0.1667, 0.6667, 0.1274], ["C", 0.3333, 0.0, 0.1274], ["C", 0.1667, 0.1667, 0.1274], ["C", 0.3333, 0.5, 0.1274], ["C", 0.5, 0.8333, 0.1274], ["C", 0.5, 0.3333, 0.1274], ["C", 0.6667, 0.6667, 0.1274], ["C", 0.8333, 0.0, 0.1274], ["C", 0.6667, 0.1667, 0.1274], ["C", 0.8333, 0.5, 0.1274], ["C", 0.0, 0.8333, 0.1274], ["C", 0.0, 0.3333, 0.1274], ["Si", 0.1667, 0.6667, 0.1699], ["Si", 0.3333, 0.0, 0.1699], ["Si", 0.1667, 0.1667, 0.1699], ["Si", 0.3333, 0.5, 0.1699], ["Si", 0.5, 0.8333, 0.1699], ["Si", 0.5, 0.3333, 0.1699], ["Si", 0.6667, 0.6667, 0.1699], ["Si", 0.8333, 0.0, 0.1699], ["Si", 0.6667, 0.1667, 0.1699], ["Si", 0.8333, 0.5, 0.1699], ["Si", 0.0, 0.8333, 0.1699], ["Si", 0.0, 0.3333, 0.1699], ["C", 1.0, 0.5, 0.1839], ["C", 0.1667, 0.8333, 0.1839], ["C", 0.0, 0.0, 0.1839], ["C", 0.1667, 0.3333, 0.1839], ["C", 0.3333, 0.6667, 0.1839], ["C", 0.3333, 0.1667, 0.1839], ["C", 0.5, 0.5, 0.1839], ["C", 0.6667, 0.8333, 0.1839], ["C", 0.5, 1.0, 0.1839], ["C", 0.6667, 0.3333, 0.1839], ["C", 0.8333, 0.6667, 0.1839], ["C", 0.8333, 0.1667, 0.1839], ["Si", 1.0, 0.5, 0.2265], ["Si", 0.1667, 0.8333, 0.2265], ["Si", 0.0, 0.0, 0.2265], ["Si", 0.1667, 0.3333, 0.2265], ["Si", 0.3333, 0.6667, 0.2265], ["Si", 0.3333, 0.1667, 0.2265], ["Si", 0.5, 0.5, 0.2265], ["Si", 0.6667, 0.8333, 0.2265], ["Si", 0.5, 1.0, 0.2265], ["Si", 0.6667, 0.3333, 0.2265], ["Si", 0.8333, 0.6667, 0.2265], ["Si", 0.8333, 0.1667, 0.2265], ["C", 0.1667, 0.6667, 0.2407], ["C", 0.3333, 0.0, 0.2407], ["C", 0.1667, 0.1667, 0.2407], ["C", 0.3333, 0.5, 0.2407], ["C", 0.5, 0.8333, 0.2407], ["C", 0.5, 0.3333, 0.2407], ["C", 0.6667, 0.6667, 0.2407], ["C", 0.8333, 0.0, 0.2407], ["C", 0.6667, 0.1667, 0.2407], ["C", 0.8333, 0.5, 0.2407], ["C", 0.0, 0.8333, 0.2407], ["C", 0.0, 0.3333, 0.2407], ["H", 0.1667, 0.6667, 0.2647], ["H", 0.3333, 0.0, 0.2647], ["H", 0.1667, 0.1667, 0.2647], ["H", 0.3333, 0.5, 0.2647], ["H", 0.5, 0.8333, 0.2647], ["H", 0.5, 0.3333, 0.2647], ["H", 0.6667, 0.6667, 0.2647], ["H", 0.8333, 0.0, 0.2647], ["H", 0.6667, 0.1667, 0.2647], ["H", 0.8333, 0.5, 0.2647], ["H", 0.0, 0.8333, 0.2647], ["H", 0.0, 0.3333, 0.2647], ["O", 0.1446, 0.5011, 0.7056], ["Ta", 0.6513, 0.4756, 0.7539], ["Ta", 0.8293, 0.4489, 0.8105], ["O", 0.6608, 0.3614, 0.9637], ["Ta", 0.802, 0.1855, 0.8454], ["O", 0.6795, 0.8568, 0.6528], ["O", 0.4812, 0.4889, 0.7658], ["O", 0.7129, 0.3272, 0.8495], ["O", 0.02, 0.8749, 0.8599], ["Ta", 0.6491, 0.4951, 0.9367], ["O", 0.3468, 0.6172, 0.8187], ["O", 0.029, 0.5313, 0.9642], ["O", 0.6689, 0.3387, 0.6534], ["O", 0.687, 0.0176, 0.7044], ["O", 0.8984, 0.0842, 0.8315], ["Ta", 0.1647, 0.6631, 0.934], ["O", 0.9103, 0.8191, 0.7987], ["Ta", 0.8167, 0.0003, 0.6806], ["O", 0.518, 0.149, 0.909], ["O", 0.8492, 0.857, 0.698], ["O", 0.1484, 0.324, 0.6541], ["Ho", 0.5074, 0.5442, 0.8161], ["O", 0.7526, 0.6522, 0.7393], ["Ho", 0.4361, 0.8273, 0.6913], ["O", 0.852, 0.3151, 0.7088], ["O", 0.8456, 0.1703, 0.6529], ["O", 0.6674, 0.8414, 0.9653], ["O", 0.1699, 0.0288, 0.82], ["O", 0.9964, 0.1754, 0.7002], ["Ho", 0.2462, 0.3703, 0.9158], ["O", 0.0235, 0.6851, 0.913], ["Ta", 0.817, 0.9255, 0.8033], ["O", 0.003, 0.0133, 0.6527], ["O", 0.0133, 0.7044, 0.7086], ["O", 0.6213, 0.0319, 0.8494], ["O", 0.6045, 0.9061, 0.912], ["Ho", 0.1432, 0.4391, 0.8114], ["O", 0.3328, 0.6884, 0.6536], ["O", 0.8199, 0.4431, 0.7641], ["O", 0.848, 0.6918, 0.6542], ["O", 0.4721, 0.3715, 0.9139], ["Ta", 0.7795, 0.0774, 0.9216], ["Ho", 0.6487, 0.6108, 0.6897], ["O", 0.8289, 0.2195, 0.891], ["Ta", 0.3719, 0.0229, 0.9339], ["O", 0.001, 0.9869, 0.9642], ["Ho", 0.9556, 0.847, 0.928], ["Ta", 0.5368, 0.7252, 0.9321], ["O", 0.3884, 0.1531, 0.8592], ["O", 0.3204, 0.1851, 0.6537], ["O", 0.6373, 0.7921, 0.8185], ["O", 0.8154, 0.2582, 0.8027], ["Ta", 0.2239, 0.1628, 0.7888], ["O", 0.502, 0.6757, 0.708], ["Ta", 0.1855, 0.0604, 0.8682], ["Ho", 0.4425, 0.8468, 0.8272], ["O", 0.1768, 0.8359, 0.9628], ["Ta", 0.1934, 0.1939, 0.683], ["O", 0.6685, 0.4736, 0.8014], ["Ho", 0.3312, 0.5264, 0.7356], ["Ho", 0.059, 0.6116, 0.7485], ["O", 0.2008, 0.0102, 0.9089], ["Ta", 0.346, 0.9424, 0.7562], ["O", 0.4334, 0.0185, 0.718], ["O", 0.1233, 0.5033, 0.909], ["O", 0.5091, 0.0135, 0.6554], ["O", 0.5112, 0.5288, 0.9629], ["O", 0.0311, 0.5936, 0.7997], ["O", 0.2975, 0.33, 0.7105], ["O", 0.6883, 0.6858, 0.9188], ["O", 0.3015, 0.7501, 0.7391], ["O", 0.1512, 0.8408, 0.6529], ["Ta", 0.0152, 0.8326, 0.6821], ["O", 0.9048, 0.6096, 0.8418], ["O", 0.533, 0.4528, 0.8576], ["O", 0.9826, 0.3937, 0.8455], ["O", 0.9948, 0.4874, 0.6518], ["O", 0.5981, 0.3833, 0.7163], ["O", 0.2861, 0.3341, 0.8101], ["O", 0.2306, 0.8195, 0.8386], ["O", 0.1778, 0.3347, 0.9613], ["Ta", 0.553, 0.315, 0.8771], ["O", 0.4735, 0.958, 0.785], ["O", 0.159, 0.2133, 0.8764], ["O", 0.9013, 0.017, 0.9117], ["O", 0.3225, 0.8364, 0.9167], ["O", 0.8235, 0.1595, 0.9609], ["O", 0.3498, 0.678, 0.9616], ["O", 0.5081, 0.5089, 0.6531], ["O", 0.8225, 0.6545, 0.9627], ["O", 0.3412, 0.147, 0.9626], ["O", 0.1032, 0.4273, 0.7633], ["Ho", 0.9364, 0.4943, 0.8831], ["O", 0.0619, 0.1435, 0.7705], ["O", 0.4026, 0.5931, 0.9065], ["Ta", 0.006, 0.3679, 0.6814], ["Ta", 0.0604, 0.7886, 0.8213], ["O", 0.7761, 0.9935, 0.7694], ["O", 0.3521, 0.1357, 0.7649], ["O", 0.7322, 0.4461, 0.9038], ["Ho", 0.6123, 0.2014, 0.6914], ["Ho", 0.9054, 0.2123, 0.7513], ["O", 0.4942, 0.0034, 0.9637], ["O", 0.1454, 0.0156, 0.7017], ["O", 0.1566, 0.839, 0.7757]]}, "structure_after_r2scan": {"lattice_angstrom": [[9.228, 5.328, 0.0], [-9.228, 5.328, 0.0], [0.0, 0.0, 44.469]], "sites_fractional": [["Si", 0.9974, 0.4988, 0.6155], ["Si", 0.1646, 0.8336, 0.6159], ["Si", 0.9993, 0.0009, 0.6151], ["Si", 0.1643, 0.3331, 0.616], ["Si", 0.3318, 0.6683, 0.6179], ["Si", 0.3325, 0.1694, 0.6164], ["Si", 0.4991, 0.4998, 0.6173], ["Si", 0.6645, 0.8336, 0.6152], ["Si", 0.5002, 0.0002, 0.6183], ["Si", 0.6646, 0.3332, 0.6175], ["Si", 0.8331, 0.6683, 0.6167], ["Si", 0.8317, 0.166, 0.6154], ["C", 0.1646, 0.6667, 0.6026], ["C", 0.3332, 0.0012, 0.6036], ["C", 0.1656, 0.1676, 0.602], ["C", 0.3313, 0.5001, 0.6033], ["C", 0.4985, 0.834, 0.6025], ["C", 0.4989, 0.3334, 0.6024], ["C", 0.6663, 0.6674, 0.6026], ["C", 0.8326, 0.0002, 0.6018], ["C", 0.6656, 0.1666, 0.6028], ["C", 0.8317, 0.501, 0.6029], ["C", 0.9987, 0.8342, 0.6019], ["C", 0.9986, 0.3327, 0.6018], ["Si", 0.1664, 0.6666, 0.56], ["Si", 0.3338, 0.0004, 0.5603], ["Si", 0.1667, 0.1671, 0.5595], ["Si", 0.3329, 0.5, 0.5603], ["Si", 0.4995, 0.8335, 0.5601], ["Si", 0.4998, 0.3331, 0.5601], ["Si", 0.6665, 0.6665, 0.5599], ["Si", 0.833, 0.9999, 0.5593], ["Si", 0.6661, 0.1663, 0.5601], ["Si", 0.8327, 0.5002, 0.56], ["Si", 0.9995, 0.8332, 0.5595], ["Si", 0.9998, 0.3332, 0.5594], ["C", 0.1667, 0.5, 0.5456], ["C", 0.3333, 0.8333, 0.5456], ["C", 0.1667, 1.0, 0.5456], ["C", 0.3333, 0.3333, 0.5456], ["C", 0.5, 0.6667, 0.5456], ["C", 0.5, 0.1667, 0.5456], ["C", 0.6667, 0.5, 0.5456], ["C", 0.8333, 0.8333, 0.5456], ["C", 0.6667, 1.0, 0.5456], ["C", 0.8333, 0.3333, 0.5456], ["C", 0.0, 0.6667, 0.5456], ["C", 0.0, 0.1667, 0.5456], ["Si", 0.1667, 0.5, 0.503], ["Si", 0.3333, 0.8333, 0.503], ["Si", 0.1667, 1.0, 0.503], ["Si", 0.3333, 0.3333, 0.503], ["Si", 0.5, 0.6667, 0.503], ["Si", 0.5, 0.1667, 0.503], ["Si", 0.6667, 0.5, 0.503], ["Si", 0.8333, 0.8333, 0.503], ["Si", 0.6667, 1.0, 0.503], ["Si", 0.8333, 0.3333, 0.503], ["Si", 0.0, 0.6667, 0.503], ["Si", 0.0, 0.1667, 0.503], ["C", 0.1667, 0.6667, 0.4888], ["C", 0.3333, 0.0, 0.4888], ["C", 0.1667, 0.1667, 0.4888], ["C", 0.3333, 0.5, 0.4888], ["C", 0.5, 0.8333, 0.4888], ["C", 0.5, 0.3333, 0.4888], ["C", 0.6667, 0.6667, 0.4888], ["C", 0.8333, 0.0, 0.4888], ["C", 0.6667, 0.1667, 0.4888], ["C", 0.8333, 0.5, 0.4888], ["C", 0.0, 0.8333, 0.4888], ["C", 0.0, 0.3333, 0.4888], ["Si", 0.1667, 0.6667, 0.4464], ["Si", 0.3333, 0.0, 0.4464], ["Si", 0.1667, 0.1667, 0.4464], ["Si", 0.3333, 0.5, 0.4464], ["Si", 0.5, 0.8333, 0.4464], ["Si", 0.5, 0.3333, 0.4464], ["Si", 0.6667, 0.6667, 0.4464], ["Si", 0.8333, 0.0, 0.4464], ["Si", 0.6667, 0.1667, 0.4464], ["Si", 0.8333, 0.5, 0.4464], ["Si", 0.0, 0.8333, 0.4464], ["Si", 0.0, 0.3333, 0.4464], ["C", 1.0, 0.5, 0.4324], ["C", 0.1667, 0.8333, 0.4324], ["C", 0.0, 0.0, 0.4324], ["C", 0.1667, 0.3333, 0.4324], ["C", 0.3333, 0.6667, 0.4324], ["C", 0.3333, 0.1667, 0.4324], ["C", 0.5, 0.5, 0.4324], ["C", 0.6667, 0.8333, 0.4324], ["C", 0.5, 1.0, 0.4324], ["C", 0.6667, 0.3333, 0.4324], ["C", 0.8333, 0.6667, 0.4324], ["C", 0.8333, 0.1667, 0.4324], ["Si", 1.0, 0.5, 0.3898], ["Si", 0.1667, 0.8333, 0.3898], ["Si", 0.0, 0.0, 0.3898], ["Si", 0.1667, 0.3333, 0.3898], ["Si", 0.3333, 0.6667, 0.3898], ["Si", 0.3333, 0.1667, 0.3898], ["Si", 0.5, 0.5, 0.3898], ["Si", 0.6667, 0.8333, 0.3898], ["Si", 0.5, 1.0, 0.3898], ["Si", 0.6667, 0.3333, 0.3898], ["Si", 0.8333, 0.6667, 0.3898], ["Si", 0.8333, 0.1667, 0.3898], ["C", 0.1667, 0.6667, 0.3756], ["C", 0.3333, 0.0, 0.3756], ["C", 0.1667, 0.1667, 0.3756], ["C", 0.3333, 0.5, 0.3756], ["C", 0.5, 0.8333, 0.3756], ["C", 0.5, 0.3333, 0.3756], ["C", 0.6667, 0.6667, 0.3756], ["C", 0.8333, 0.0, 0.3756], ["C", 0.6667, 0.1667, 0.3756], ["C", 0.8333, 0.5, 0.3756], ["C", 0.0, 0.8333, 0.3756], ["C", 0.0, 0.3333, 0.3756], ["H", 0.1667, 0.6667, 0.3515], ["H", 0.3333, 0.0, 0.3515], ["H", 0.1667, 0.1667, 0.3515], ["H", 0.3333, 0.5, 0.3515], ["H", 0.5, 0.8333, 0.3515], ["H", 0.5, 0.3333, 0.3515], ["H", 0.6667, 0.6667, 0.3515], ["H", 0.8333, 0.0, 0.3515], ["H", 0.6667, 0.1667, 0.3515], ["H", 0.8333, 0.5, 0.3515], ["H", 0.0, 0.8333, 0.3515], ["H", 0.0, 0.3333, 0.3515], ["Si", 0.0041, 0.5016, 0.0006], ["Si", 0.1665, 0.8313, 1.0], ["Si", 0.0015, 0.9971, 0.9998], ["Si", 0.1683, 0.3307, 0.9976], ["Si", 0.3367, 0.6671, 0.9997], ["Si", 0.3318, 0.1611, 0.999], ["Si", 0.4995, 0.5028, 0.0007], ["Si", 0.6708, 0.8377, 0.0006], ["Si", 0.499, 0.9988, 0.0004], ["Si", 0.6661, 0.3349, 0.0006], ["Si", 0.8326, 0.663, 0.0001], ["Si", 0.8341, 0.1654, 0.9989], ["C", 0.1708, 0.6676, 0.0142], ["C", 0.3327, 0.9976, 0.0144], ["C", 0.168, 0.1655, 0.0133], ["C", 0.3325, 0.4993, 0.0136], ["C", 0.5017, 0.8336, 0.0141], ["C", 0.4977, 0.3331, 0.0134], ["C", 0.6681, 0.6679, 0.014], ["C", 0.8362, 0.0019, 0.0141], ["C", 0.6673, 0.1671, 0.013], ["C", 0.8348, 0.4986, 0.0142], ["C", 0.9994, 0.8292, 0.014], ["C", 0.0011, 0.3319, 0.0126], ["Si", 0.1679, 0.6672, 0.0566], ["Si", 0.3327, 0.9993, 0.0566], ["Si", 0.167, 0.1666, 0.0559], ["Si", 0.3328, 0.4996, 0.0563], ["Si", 0.4998, 0.8331, 0.0566], ["Si", 0.4988, 0.333, 0.0563], ["Si", 0.6671, 0.6671, 0.0566], ["Si", 0.834, 0.0007, 0.0565], ["Si", 0.667, 0.1668, 0.0562], ["Si", 0.8337, 0.4998, 0.0566], ["Si", 0.9998, 0.8323, 0.0564], ["Si", 0.0001, 0.3325, 0.0559], ["C", 0.1667, 0.5, 0.0707], ["C", 0.3333, 0.8333, 0.0707], ["C", 0.1667, 1.0, 0.0707], ["C", 0.3333, 0.3333, 0.0707], ["C", 0.5, 0.6667, 0.0707], ["C", 0.5, 0.1667, 0.0707], ["C", 0.6667, 0.5, 0.0707], ["C", 0.8333, 0.8333, 0.0707], ["C", 0.6667, 1.0, 0.0707], ["C", 0.8333, 0.3333, 0.0707], ["C", 0.0, 0.6667, 0.0707], ["C", 0.0, 0.1667, 0.0707], ["Si", 0.1667, 0.5, 0.1132], ["Si", 0.3333, 0.8333, 0.1132], ["Si", 0.1667, 1.0, 0.1132], ["Si", 0.3333, 0.3333, 0.1132], ["Si", 0.5, 0.6667, 0.1132], ["Si", 0.5, 0.1667, 0.1132], ["Si", 0.6667, 0.5, 0.1132], ["Si", 0.8333, 0.8333, 0.1132], ["Si", 0.6667, 1.0, 0.1132], ["Si", 0.8333, 0.3333, 0.1132], ["Si", 0.0, 0.6667, 0.1132], ["Si", 0.0, 0.1667, 0.1132], ["C", 0.1667, 0.6667, 0.1274], ["C", 0.3333, 0.0, 0.1274], ["C", 0.1667, 0.1667, 0.1274], ["C", 0.3333, 0.5, 0.1274], ["C", 0.5, 0.8333, 0.1274], ["C", 0.5, 0.3333, 0.1274], ["C", 0.6667, 0.6667, 0.1274], ["C", 0.8333, 0.0, 0.1274], ["C", 0.6667, 0.1667, 0.1274], ["C", 0.8333, 0.5, 0.1274], ["C", 0.0, 0.8333, 0.1274], ["C", 0.0, 0.3333, 0.1274], ["Si", 0.1667, 0.6667, 0.1699], ["Si", 0.3333, 0.0, 0.1699], ["Si", 0.1667, 0.1667, 0.1699], ["Si", 0.3333, 0.5, 0.1699], ["Si", 0.5, 0.8333, 0.1699], ["Si", 0.5, 0.3333, 0.1699], ["Si", 0.6667, 0.6667, 0.1699], ["Si", 0.8333, 0.0, 0.1699], ["Si", 0.6667, 0.1667, 0.1699], ["Si", 0.8333, 0.5, 0.1699], ["Si", 0.0, 0.8333, 0.1699], ["Si", 0.0, 0.3333, 0.1699], ["C", 1.0, 0.5, 0.1839], ["C", 0.1667, 0.8333, 0.1839], ["C", 0.0, 0.0, 0.1839], ["C", 0.1667, 0.3333, 0.1839], ["C", 0.3333, 0.6667, 0.1839], ["C", 0.3333, 0.1667, 0.1839], ["C", 0.5, 0.5, 0.1839], ["C", 0.6667, 0.8333, 0.1839], ["C", 0.5, 1.0, 0.1839], ["C", 0.6667, 0.3333, 0.1839], ["C", 0.8333, 0.6667, 0.1839], ["C", 0.8333, 0.1667, 0.1839], ["Si", 1.0, 0.5, 0.2265], ["Si", 0.1667, 0.8333, 0.2265], ["Si", 0.0, 0.0, 0.2265], ["Si", 0.1667, 0.3333, 0.2265], ["Si", 0.3333, 0.6667, 0.2265], ["Si", 0.3333, 0.1667, 0.2265], ["Si", 0.5, 0.5, 0.2265], ["Si", 0.6667, 0.8333, 0.2265], ["Si", 0.5, 1.0, 0.2265], ["Si", 0.6667, 0.3333, 0.2265], ["Si", 0.8333, 0.6667, 0.2265], ["Si", 0.8333, 0.1667, 0.2265], ["C", 0.1667, 0.6667, 0.2407], ["C", 0.3333, 0.0, 0.2407], ["C", 0.1667, 0.1667, 0.2407], ["C", 0.3333, 0.5, 0.2407], ["C", 0.5, 0.8333, 0.2407], ["C", 0.5, 0.3333, 0.2407], ["C", 0.6667, 0.6667, 0.2407], ["C", 0.8333, 0.0, 0.2407], ["C", 0.6667, 0.1667, 0.2407], ["C", 0.8333, 0.5, 0.2407], ["C", 0.0, 0.8333, 0.2407], ["C", 0.0, 0.3333, 0.2407], ["H", 0.1667, 0.6667, 0.2647], ["H", 0.3333, 0.0, 0.2647], ["H", 0.1667, 0.1667, 0.2647], ["H", 0.3333, 0.5, 0.2647], ["H", 0.5, 0.8333, 0.2647], ["H", 0.5, 0.3333, 0.2647], ["H", 0.6667, 0.6667, 0.2647], ["H", 0.8333, 0.0, 0.2647], ["H", 0.6667, 0.1667, 0.2647], ["H", 0.8333, 0.5, 0.2647], ["H", 0.0, 0.8333, 0.2647], ["H", 0.0, 0.3333, 0.2647], ["O", 0.1375, 0.484, 0.7065], ["Ta", 0.6457, 0.4465, 0.753], ["Ta", 0.8175, 0.4178, 0.8111], ["O", 0.6579, 0.3539, 0.9638], ["Ta", 0.7825, 0.1534, 0.848], ["O", 0.6759, 0.8491, 0.6527], ["O", 0.4839, 0.4758, 0.7641], ["O", 0.7005, 0.3032, 0.8509], ["O", 0.0152, 0.8514, 0.859], ["Ta", 0.6445, 0.4843, 0.9367], ["O", 0.3356, 0.5914, 0.8144], ["O", 0.0242, 0.5222, 0.9643], ["O", 0.6643, 0.3299, 0.6537], ["O", 0.6794, 0.0019, 0.704], ["O", 0.872, 0.0483, 0.8335], ["Ta", 0.155, 0.6463, 0.9334], ["O", 0.9051, 0.8037, 0.7981], ["Ta", 0.8141, 0.988, 0.681], ["O", 0.5027, 0.1337, 0.9088], ["O", 0.842, 0.8408, 0.6982], ["O", 0.1445, 0.3149, 0.6541], ["Ho", 0.5021, 0.5256, 0.8136], ["O", 0.7595, 0.6214, 0.7383], ["Ho", 0.4382, 0.8132, 0.6908], ["O", 0.8431, 0.2985, 0.7086], ["O", 0.8403, 0.1612, 0.6532], ["O", 0.6691, 0.8471, 0.9636], ["O", 0.1685, 0.0089, 0.8202], ["O", 0.9923, 0.1624, 0.6993], ["Ho", 0.2344, 0.3517, 0.9158], ["O", 0.0125, 0.6655, 0.9125], ["Ta", 0.8109, 0.9122, 0.8003], ["O", 0.999, 0.0038, 0.6529], ["O", 0.016, 0.6938, 0.7081], ["O", 0.5985, 0.0052, 0.8478], ["O", 0.5903, 0.8821, 0.9114], ["Ho", 0.1314, 0.4089, 0.8108], ["O", 0.3309, 0.679, 0.6537], ["O", 0.8046, 0.3959, 0.7635], ["O", 0.8436, 0.6823, 0.6543], ["O", 0.4646, 0.3608, 0.9137], ["Ta", 0.7662, 0.0456, 0.9248], ["Ho", 0.6452, 0.5931, 0.6897], ["O", 0.8104, 0.184, 0.8924], ["Ta", 0.361, 0.009, 0.9345], ["O", 0.999, 0.9813, 0.9641], ["Ho", 0.9534, 0.8334, 0.9298], ["Ta", 0.5245, 0.7054, 0.9326], ["O", 0.3744, 0.1359, 0.86], ["O", 0.3176, 0.1774, 0.6537], ["O", 0.6289, 0.7719, 0.8148], ["O", 0.7979, 0.226, 0.8037], ["Ta", 0.2012, 0.1343, 0.7888], ["O", 0.4989, 0.6578, 0.7082], ["Ta", 0.173, 0.0413, 0.8684], ["Ho", 0.433, 0.8223, 0.8229], ["O", 0.1687, 0.827, 0.9624], ["Ta", 0.1883, 0.1824, 0.6828], ["O", 0.6618, 0.4478, 0.8006], ["Ho", 0.3267, 0.5127, 0.7359], ["Ho", 0.0488, 0.588, 0.7475], ["O", 0.1886, 0.9939, 0.9093], ["Ta", 0.3293, 0.9188, 0.754], ["O", 0.4247, 0.9976, 0.7168], ["O", 0.1137, 0.4849, 0.9085], ["O", 0.5053, 0.0021, 0.6551], ["O", 0.5087, 0.523, 0.9628], ["O", 0.0122, 0.5642, 0.7984], ["O", 0.29, 0.318, 0.7108], ["O", 0.6805, 0.672, 0.919], ["O", 0.2921, 0.7267, 0.7385], ["O", 0.1483, 0.8332, 0.6529], ["Ta", 0.0119, 0.8203, 0.6821], ["O", 0.8956, 0.5839, 0.842], ["O", 0.521, 0.4322, 0.8556], ["O", 0.9661, 0.3671, 0.8447], ["O", 0.9916, 0.4779, 0.6525], ["O", 0.5854, 0.3553, 0.7157], ["O", 0.2809, 0.3131, 0.8075], ["O", 0.2201, 0.7885, 0.8353], ["O", 0.1777, 0.3317, 0.9613], ["Ta", 0.5407, 0.2996, 0.8774], ["O", 0.4593, 0.9449, 0.7831], ["O", 0.1457, 0.1948, 0.8762], ["O", 0.888, 0.9891, 0.9122], ["O", 0.3116, 0.8222, 0.9169], ["O", 0.8258, 0.1546, 0.9614], ["O", 0.3462, 0.6701, 0.9617], ["O", 0.5072, 0.5031, 0.6532], ["O", 0.8186, 0.6462, 0.9627], ["O", 0.335, 0.1389, 0.9624], ["O", 0.0887, 0.4013, 0.7634], ["Ho", 0.9243, 0.4717, 0.8829], ["O", 0.0227, 0.1125, 0.7783], ["O", 0.391, 0.5748, 0.9069], ["Ta", 0.9996, 0.3539, 0.6815], ["Ta", 0.0471, 0.7618, 0.8208], ["O", 0.7533, 0.9738, 0.7675], ["O", 0.3161, 0.1022, 0.7619], ["O", 0.7229, 0.4313, 0.9034], ["Ho", 0.6074, 0.1825, 0.6897], ["Ho", 0.8722, 0.2028, 0.7542], ["O", 0.4912, 0.9969, 0.9634], ["O", 0.1403, 0.0039, 0.7016], ["O", 0.1403, 0.8072, 0.7739]]}, "definitions": "The barrier for holes is the channel's valence edge less the insulator's, and that for electrons is the insulator's conduction edge less the channel's. By our own rule, the glass's valence edge passes over one filled level for every 20 anions, which in oxides usually puts it 0.2 to 0.7 eV under the highest, and with nitrogen can put it further. Its conduction edge passes over up to as many empty levels that are spread over fewer than ten atoms.", "run_times": ["r²SCAN and HSE06 on the channel's crystal in our DFT code (8 atoms): 8 s on 16 vCPUs (Intel Xeon).", "melt, quench and vibrations of the glass with PET-MAD, 6 runs (93 atoms): 1,452 to 2,060 s each on 4 vCPUs (AMD EPYC).", "r²SCAN relaxation of the glass in our DFT code, 6 runs (93 atoms): 147 to 816 s each on 16 vCPUs (AMD EPYC, Intel Xeon).", "levels of the glass in our DFT code, once with HSE06 and twice with dielectric-dependent PBE0, 6 runs (93 atoms): 201 to 364 s each on 16 vCPUs (AMD EPYC, Intel Xeon).", "melt and quench of the insulator on the channel with PET-MAD, 10 runs (273 atoms): 1,102 to 1,738 s each on 16 vCPUs (AMD EPYC).", "r²SCAN relaxation of the stack in our DFT code, 10 runs (369 atoms): 293 to 980 s each on 16 vCPUs (Intel Xeon)."]}